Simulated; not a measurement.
{"formula": "Ca2MnPd3As4", "space_group": "P-4m2", "property": "magnetic moments under pressure", "method": {"name": "r²SCAN, from cells of slightly less and more volume with the shape and atoms relaxed, at 0 K", "program": "dft", "known_error": "In our tests of r²SCAN on three strongly magnetic metals, the net moment's fall with pressure was within 12% of the measured one in two of them, but three times too small in YFe₂, and in 29 crystals whose d ln m/d ln V was 1 or more, another meta-GGA found no magnetic order in half, and typically differed by a factor of two in the rest."}, "notes": ["The remaining notes are on the crystal's structure and ground state.", "A non-collinear magnetic order, of which none was calculated, may be lower.", "r²SCAN can give a metal moments that are too large, or that the real one lacks, and can choose the wrong order."], "caution": "Some of these results are doubtful; see the notes after them.", "structure": {"cell": {"a": 4.202, "c": 10.833}, "sites": [["Ca", "2g", 0, 0.5, 0.2513], ["Mn", "1a", 0, 0, 0], ["Pd", "1b", 0.5, 0.5, 0], ["Pd", "2g", 0, 0.5, 0.6331], ["As", "1c", 0.5, 0.5, 0.5], ["As", "1d", 0, 0, 0.5], ["As", "2g", 0, 0.5, 0.8613]], "relaxed_in": "r²SCAN", "starting_structure": "a calculated one from the Alexandria database"}, "values": {"log_moment_slope_with_log_volume": 0.41, "hydrostatic_bulk_modulus_GPa": 87.5}, "ground_state": {"method": "r²SCAN", "program": "dft", "energy_above_hull_meV_per_atom": 51, "magnetic_order": "antiferromagnetic"}, "notes_on_the_results": {"notes": ["With 2% less and more volume (steps of 0.02 in ln V), and the shape and atoms relaxed, in the same magnetic order, the pressure changes by +1.84 and −1.67 GPa, which is a bulk modulus of 87.5 GPa. Each 1% of volume changes a by 0.51% and c by −0.02%.", "The integral of the spin density's size, which is 0.47 μB per atom, changes by −0.85% when squeezed and by +0.77% when stretched, so d ln m/d ln V is 0.41.", "Its elastic constants didn't settle whether the structure is mechanically stable, and these results are for it with its symmetry kept.", "The remaining notes are on the crystal's structure and ground state.", "In its magnetic order, a distortion strains the crystal by up to 0.6% and shifts atoms by up to 0.03 Å, which is averaged out in the structure that is given."]}, "run_times": {"this_property": ["r²SCAN relaxation in a fixed cell, 8 runs (20 atoms, 240 k-points, spin-polarised): from 59 s (2 steps) to 2.5 min (3 steps) on 16 vCPUs, summing to 14 min."]}}